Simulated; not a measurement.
{"formula": "NbIrSe4", "space_group": "Pmn2_1", "property": "band gap under pressure", "method": {"name": "r²SCAN+rVV10, from cells of slightly less and more volume with the shape and atoms relaxed, at 0 K", "program": "dft", "known_error": "In our tests of r²SCAN on nine mostly stiff crystals without moments, the gap's dE/d ln V was on average 1.0 eV from the measured one and its dE/dP 7 meV per GPa, though a soft crystal's error per GPa can be many times that."}, "notes": ["Its molecules, chains or layers are only weakly bound to one another, so the modulus, and any slope per GPa, is rough.", "The remaining notes are on the crystal's structure and ground state.", "The ground state's band edges weren't searched for again with spin–orbit coupling, so its gap with that may be too wide. The ground state's two gaps alone don't show whether spin–orbit coupling has inverted the bands."], "caution": "Some of these results are doubtful; see the notes after them.", "values": {"gap_slope_with_pressure_meV_per_GPa": -35.4, "gap_slope_with_log_volume_eV": 1.25, "least_direct_gap_slope_with_log_volume_eV": 1.38, "hydrostatic_bulk_modulus_GPa": 35.2}, "structure": {"cell": {"a": 3.604, "b": 11.713, "c": 12.421}, "sites": [["Ir", "2a", 0, 0.0339, 0], ["Ir", "2a", 0, 0.2488, 0.4941], ["Nb", "2a", 0, 0.551, 1.003], ["Nb", "2a", 0, 0.7647, 0.4936], ["Se", "2a", 0, 0.0619, 0.3939], ["Se", "2a", 0, 0.1824, 0.8548], ["Se", "2a", 0, 0.3468, 0.1094], ["Se", "2a", 0, 0.3952, 0.6417], ["Se", "2a", 0, 0.5607, 0.3888], ["Se", "2a", 0, 0.6966, 0.8603], ["Se", "2a", 0, 0.8472, 0.0996], ["Se", "2a", 0, 0.9131, 0.634]], "relaxed_in": "r²SCAN+rVV10", "starting_structure": "a guess, made by putting other elements into another crystal's structure, and relaxing or resizing it with learned potentials"}, "ground_state": {"method": "r²SCAN+rVV10", "program": "dft", "energy_above_hull_meV_per_atom": 0, "band_gap_eV": 0.17, "band_gap_with_spin_orbit_eV": 0.13, "magnetic_order": "none"}, "notes_on_the_results": {"notes": ["With 1% less and more volume (steps of 0.01 in ln V), and the shape and atoms relaxed, the pressure changes by +0.37 and −0.33 GPa, which is a bulk modulus of 35.2 GPa. Each 1% of volume changes a by 0.09%, b by 0.13% and c by 0.78%.", "The r²SCAN+rVV10 gap changes by −12 meV when squeezed and by +12 meV when stretched, so dE/d ln V is 1.25 eV and dE/dP is −35.4 meV per GPa.", "The least direct gap changes by −15 meV when squeezed and by +13 meV when stretched, so its dE/d ln V is 1.38 eV and its dE/dP is −39.2 meV per GPa.", "Spin–orbit coupling may invert the bands, and these values, which leave it out, could then be far off.", "The remaining notes are on the crystal's structure and ground state.", "In r²SCAN+rVV10, a gap as narrow as this crystal's is often half the real one, or less."]}, "run_times": {"this_property": ["r²SCAN+rVV10 relaxation in a fixed cell, 6 runs (24 atoms, 90 k-points): from 20 s (1 step) to 2.6 min (5 steps) on 16 vCPUs, summing to 8.1 min.", "r²SCAN+rVV10 single point with band energies, 3 runs (24 atoms, 60 k-points): from 37 s (bands at 89 k-points) to 48 s (bands at 75 k-points) on 16 vCPUs (AMD EPYC), summing to 2.1 min.", "Together these used 2.7 vCPU-hours."]}}